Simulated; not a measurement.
{"formula": "Hf3Nb2B6", "space_group": "Cmmm", "property": "orbital make-up of the electronic states", "method": {"name": "r²SCAN, with Löwdin's projections of the states", "program": "our DFT code", "known_error": "In our tests on 61 crystals, our DFT code and VASP agreed within 0.05 eV on a centre and 1 point on a share nine times in ten, but another choice of orbitals often changes a share by 10 to 60% of itself, and typically moves a centre by 0.1 eV, or by 0.3 for an early metal's d and 0.7 for a metal's p."}, "notes": ["Our DFT code projects the states on free atoms' orbitals, made orthogonal by Löwdin's method, and our own script averages over energy, so counts and shares are approximate.", "A shell's centre is the mean energy of the middle 80% of its filled states, over all its element's atoms, and its marks are the means around their 10% and 90% points. Its count includes its share of the bonds, so a formally empty shell has one too.", "Energies are from the Fermi level, and states are counted down to −17 eV. A shell may have gaps between its marks, so its centre is a mean and needn't be a level. Weight in a distant band can pull a mark far out, and the centre too.", "Densities of states are of both spins, and are converged to about 5%, except beside narrow peaks and in dips. Those at the Fermi level are averaged over about 0.1 eV, so beside a steep edge they take in its tail.", "The rest of the states lies in shells that aren't named, such as most elements' outer s, or in no orbital, as between the atoms. Most metals' empty p shells aren't projected on, so their neighbours' counts and shares take in part of that weight.", "These states are calculated without spin–orbit coupling, which would split Hf 5d."], "structure": {"cell": {"a": 3.167, "b": 23.418, "c": 3.415}, "sites": [["Hf", "2a", 0, 0, 0], ["Hf", "4j", 0, 0.1927, 0.5], ["Nb", "4i", 0, 0.3883, 0], ["B", "4i", 0, 0.2708, 0], ["B", "4j", 0, 0.0806, 0.5], ["B", "4j", 0, 0.4605, 0.5]], "relaxed_in": "r²SCAN", "starting_structure": "a calculated one, made by putting other elements into a structure from the Materials Project or the Crystallography Open Database and relaxing it with the learned potential PET-OMat"}, "values": {"filled_shells": {"Hf 5d": {"electrons_per_atom": 3.0, "centre_eV": -2.89, "lower_mark_eV": -8.1, "upper_mark_eV": -0.6}, "Nb 4d": {"electrons_per_atom": 4.1, "centre_eV": -2.54, "lower_mark_eV": -6.4, "upper_mark_eV": -0.6}, "B 2p": {"electrons_per_atom": 2.5, "centre_eV": -4.05, "lower_mark_eV": -8.4, "upper_mark_eV": -1.5}}, "states_at_the_fermi_level_per_eV_per_atom": 0.25, "mean_states_per_eV_per_atom_in_ranges_from_the_fermi_level": {"−1.5 to 0 eV": 0.43, "−0.3 to 0 eV": 0.27, "0 to 0.3 eV": 0.22, "0 to 1.5 eV": 0.21}, "shares_at_the_fermi_level_percent": {"Hf 5d": 44, "Nb 4d": 37, "B 2p": 15, "the rest": 3}, "states_at_the_fermi_level_per_eV_per_atom_of_its_element": {"Hf 5d": 0.4, "Nb 4d": 0.5, "B 2p": 0.067}}, "ground_state": {"method": "r²SCAN", "program": "our DFT code", "energy_above_hull_meV_per_atom": 9, "magnetic_order": "none"}, "notes_on_the_results": {"notes": ["Within 1.5 eV of the Fermi level the density of states, per eV and atom and averaged over about 0.1 eV, is highest (0.69) at −0.95 eV. Within 1.5 eV of the Fermi level it is lowest (0.15) at +0.85 eV."]}, "run_times": {"this_property": ["Our DFT code, r²SCAN single point with density of states (11 atoms, 1,210 k-points, 8,379-point k-mesh for the density of states): 65 s on 16 vCPUs (AMD EPYC)."]}}